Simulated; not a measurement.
{"formula": "BeSnAsP", "space_group": "Cc", "property": "effective masses", "method": {"name": "r²SCAN without spin–orbit coupling or phonons, as the bare bands' conductivity masses, averaged over each edge's carriers at 300 K", "program": "The DFT code and BoltzTraP2 26.3.1", "known_error": "In our tests against HSE06 with spin–orbit coupling, r²SCAN's mean masses were 8% off for the electrons of 12 semiconductors and 13% off for the holes of nine, which were mostly too light."}, "notes": ["A carrier's mass is the harmonic mean over directions.", "The distance to the next band is the least at one k-point, among the states within 0.1 eV of the edge.", "Spin–orbit coupling on its heavy atoms can change the masses markedly.", "Coordinates of k are in the reciprocal axes of the conventional cell."], "structure": {"cell": {"a": 7.8, "b": 7.793, "c": 6.754, "beta": 125}, "sites": [["Be", "4a", 0, 0.1161, 0], ["Sn", "4a", 0.0118, 0.3711, 0.4994], ["As", "4a", 0.354, 0.152, 0.2493], ["P", "4a", 0.406, 0.4002, 0.7498]], "relaxed_in": "r²SCAN", "starting_structure": "a calculated one from the Open Quantum Materials Database"}, "values": {"electron_mass_mₑ": 0.35, "electron_masses_by_direction_mₑ": {"at 3° from a": 0.25, "along b": 0.25, "at 3° from the normal to the ab plane": 1.6}, "electron_density_of_states_mass_mₑ": 0.73, "effective_density_of_conduction_states_at_300_K_per_cm3": 1.6e+19, "conduction_bottom_at": "near k = (0.01, 0, 0.35)", "distance_to_the_next_conduction_band_eV": 0.09, "hole_mass_mₑ": 0.32, "hole_masses_by_direction_mₑ": {"normal to the bc plane": 0.14, "along b": 0.76, "along c": 0.95}, "hole_density_of_states_mass_mₑ": 0.53, "effective_density_of_valence_states_at_300_K_per_cm3": 9.6e+18, "valence_top_at": "Γ", "distance_to_the_next_valence_band_eV": 0.02}, "ground_state": {"method": "r²SCAN", "program": "dft", "energy_above_hull_meV_per_atom": 5, "magnetic_order": "none"}, "notes_on_the_results": {"notes": ["The remaining notes are on the crystal's structure and ground state.", "At its size, the gap in r²SCAN is typically 20 to 40% too narrow, by our tests, and can be under half the real one."]}, "run_times": {"this_property": ["r²SCAN single point with band energies, 2 runs (8 atoms, 60 k-points): 8 s (bands at 1 k-point) and 10 s (bands at 95 k-points) on 4 vCPUs (AMD EPYC).", "r²SCAN single point with band energies, 4 runs (8 atoms, 60 k-points): from 10 s (bands at 320 k-points) to 13 s (bands at 284 k-points) on 16 vCPUs (AMD EPYC), summing to 45 s.", "BoltzTraP2, band interpolation and Boltzmann transport (8 atoms, 7 bands, 596 irreducible k-points): 6 s on 4 vCPUs (Intel Xeon).", "Together these used 14 vCPU-minutes."]}}